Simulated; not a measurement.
{"material": "amorphous SiO₂/largely crystalline HfO₂ with an oxide layer of 75% Mo and 25% Tc", "family": "dipole layers between amorphous silica and largely crystalline hafnia", "design": {"dopant": "Tc", "codopant": "Mo", "share": 75}, "added_cations_1e14_per_cm2": {"Mo": 5.44, "Tc": 1.81}, "method": "Learned potentials made this structure. NEP89 quenched the two films, and PET-MAD relaxed them, and then, with every mass set to 25 u, melted the middle of the stack at 5000 K, held it at 3200 K for 4.5 ps, cooled it to 1400 K in 9 ps and then to 100 K, and relaxed it. r²SCAN at 500 eV (PAW, Γ point, dipole correction) then relaxed it for up to 12 steps, towards 0.12 eV/Å. Atoms tagged 0 stayed where the potentials put them, and those tagged 2 moved as one body. The undoped stacks' and crystalline oxides' values were calculated beforehand in the DFT code, with the same PAW files. A threshold shift is the vacuum step of a blank, which is the same stack with a layer of HfO₂, less this stack's. In trials with Tc alone, no chain of bonds joined the silica to the hafnia in 8 of 11 cells. The shift of such a cell is that of two separate faces with the oxide between them, and not of a bonded gate stack.", "check_against_measurements": "This method missed its check: for six elements, differences between mean shifts were 0.32 V off, where 0.25 was allowed and predicting no change gives 0.44. That supports a large change's direction, and not its size. The other quantities are unchecked. No measured shift was compared for Mo. No measured shift was compared for Tc.", "limits": "There is no silicon channel, gate metal or fixed charge, and the layer was put at the interface by hand. The potentials have no explicit long-range electrostatics. PET-MAD's energies favour large dipoles more than r²SCAN's do, so it probably exaggerates differences between layers. The slab's free faces can set its gap. The melt's height is fixed by an assumed volume for each oxide, which the added thickness mostly repeats.", "note": "This is one small glass. Its step scatters from glass to glass by 0.6 to 1.2 V, depending on the layer, so only the mean of many is a prediction. A state's shares are as the DFT code divides it among the atoms, and another division would give other shares.", "zero_of_the_shifts": "The blank only adds HfO₂ to HfO₂, which should shift nothing, yet its vacuum step lies 0.26 ± 0.05 V from that of the stack with no layer, for an unknown cause. So the zero of these shifts is unsure by about that much, and those from the blank were mostly more negative than the measured ones.", "r2SCAN": {"vacuum_step_hafnia_less_silica_eV": 1.122, "slab_gap_eV": 0.569, "highest_filled_state_shares": {"O": 0.95, "Si": 0.0, "Hf": 0.05, "Mo": 0.0, "Tc": 0.0}, "lowest_empty_state_shares": {"O": 0.37, "Si": 0.02, "Hf": 0.0, "Mo": 0.61, "Tc": 0.0}, "threshold_shift_V": -2.088, "largest_force_left_eV_per_angstrom": 0.118, "dopants": {"Mo": {"effective_coordination_number": 4.29, "oxygen_bond_angstrom": 1.811, "share_of_its_oxygens_on_Si": 0.26, "share_of_its_oxygens_on_Hf": 0.44}, "Tc": {"effective_coordination_number": 4.67, "oxygen_bond_angstrom": 1.776, "share_of_its_oxygens_on_Si": 0.0, "share_of_its_oxygens_on_Hf": 0.8}}, "Si_O_Si_bridges": 43, "oxygens_on_one_Si": 9, "O_O_bonds": 0}, "HSE06_on_that_structure": {"vacuum_step_hafnia_less_silica_eV": 1.108, "slab_gap_eV": 1.577}, "structure_from_the_learned_potentials": {"cell_angstrom": [10.5, 10.5, 31.0], "elements": "O Si Si Si O O O Si O O O O O O O Si O O Si Si O O Si O O Si O O Si O Si O Si O Si O O O Si O O O O O Si Si O O O Si O O O O Si O O Si O O O O O Si O Si O Si Si Si O O O O Hf O O O Hf Hf O Hf O Hf Hf O O Hf O O O O Hf O O O O Hf Hf O O O Hf O O Hf O O O O Hf O Hf Hf O O Hf Hf Hf O O O O O O O O O Hf O O Hf Hf Hf Hf O O O O Hf O O O O Mo Mo O O Mo O O O Mo O Tc O O O O Mo O O O O O O O O O Tc Mo O O O O O O", "tags": "000101011001010100111011011100010111100000010000100101010111101011000101121212111112222212121112122222221121222112121211212212111121221211222111111111111111111111111111111111111", "positions_angstrom": [[7.743, 0.365, 5.533], [9.655, 6.299, 8.152], [7.18, 1.645, 6.408], [8.187, 6.393, 10.996], [1.966, 5.513, 5.735], [0.833, 9.645, 11.082], [10.245, 7.582, 7.366], [1.734, 8.78, 10.073], [2.415, 3.47, 9.606], [6.762, 8.245, 5.338], [7.498, 1.3, 7.986], [10.208, 1.356, 12.339], [8.402, 5.485, 7.501], [5.351, 9.105, 10.735], [0.429, 5.288, 8.073], [1.05, 0.451, 12.125], [3.124, 0.401, 6.759], [3.268, 7.054, 7.497], [1.893, 10.14, 15.164], [1.92, 6.701, 11.403], [4.648, 6.686, 9.635], [9.973, 4.476, 5.781], [4.214, 5.769, 12.851], [3.612, 6.246, 14.254], [5.882, 6.712, 7.326], [10.293, 5.543, 13.037], [7.019, 5.248, 10.902], [7.475, 10.249, 10.051], [1.796, 0.036, 7.629], [5.55, 1.588, 6.208], [4.544, 6.226, 8.084], [2.904, 8.813, 15.136], [3.195, 3.532, 8.176], [9.149, 6.48, 9.693], [9.875, 2.806, 11.665], [10.399, 5.369, 14.62], [0.083, 4.106, 12.332], [1.057, 1.199, 8.524], [6.973, 10.341, 8.535], [4.412, 6.795, 5.199], [4.245, 4.676, 7.701], [9.366, 8.758, 5.347], [4.045, 2.17, 8.284], [3.014, 5.579, 11.707], [7.913, 9.271, 5.927], [8.308, 4.665, 6.104], [7.144, 5.593, 5.3], [2.264, 9.379, 8.675], [1.979, 1.374, 11.123], [2.872, 6.86, 5.919], [5.365, 10.351, 8.177], [2.982, 8.158, 11.154], [7.734, 9.245, 7.576], [1.226, 7.208, 10.008], [6.051, 6.814, 5.714], [10.43, 2.761, 10.152], [7.751, 3.126, 6.078], [6.906, 9.304, 11.222], [1.514, 10.395, 13.56], [6.903, 4.077, 18.564], [0.679, 9.832, 16.175], [1.903, 3.441, 7.164], [8.908, 6.078, 12.412], [0.908, 4.65, 6.641], [0.873, 6.694, 12.584], [4.608, 7.712, 10.874], [0.64, 10.018, 6.658], [0.274, 8.526, 6.167], [4.538, 0.976, 7.326], [1.4, 2.192, 9.811], [1.712, 7.989, 5.529], [7.572, 7.863, 11.159], [6.111, 9.412, 20.087], [2.206, 5.812, 23.98], [9.868, 2.411, 21.651], [10.179, 2.317, 23.773], [0.708, 4.027, 22.183], [2.207, 9.313, 23.983], [4.789, 2.199, 21.69], [4.993, 5.926, 21.552], [6.069, 7.571, 22.2], [9.914, 6.032, 21.67], [0.88, 0.723, 21.968], [3.672, 9.311, 25.38], [6.337, 0.568, 24.278], [7.452, 2.32, 23.981], [4.924, 5.818, 23.796], [6.337, 7.566, 24.279], [4.12, 0.909, 18.446], [4.967, 0.565, 25.753], [9.217, 5.983, 19.459], [7.783, 4.068, 25.797], [10.005, 9.299, 21.604], [9.061, 5.246, 16.828], [8.718, 4.211, 21.58], [7.449, 9.318, 23.983], [4.103, 3.41, 17.342], [3.672, 2.311, 25.38], [8.929, 2.316, 25.361], [10.221, 7.567, 25.728], [7.781, 0.569, 25.796], [10.178, 5.816, 23.773], [3.671, 5.812, 25.378], [4.924, 9.317, 23.797], [0.846, 7.564, 22.142], [2.266, 0.437, 20.472], [2.524, 7.561, 25.796], [6.716, 0.208, 18.145], [2.524, 4.062, 25.796], [4.968, 7.563, 25.753], [1.092, 0.562, 24.261], [1.532, 0.668, 18.52], [0.381, 9.407, 18.161], [1.092, 4.061, 24.258], [8.494, 2.35, 20.074], [2.524, 0.561, 25.801], [2.667, 2.018, 17.334], [8.929, 5.815, 25.361], [2.358, 7.505, 20.14], [6.049, 3.886, 22.213], [10.223, 4.063, 25.729], [8.874, 7.684, 21.576], [10.22, 0.566, 25.729], [4.968, 4.065, 25.754], [4.141, 6.428, 19.631], [4.925, 2.318, 23.797], [3.694, 0.426, 21.91], [6.861, 5.639, 20.6], [4.846, 9.174, 21.714], [3.591, 7.535, 21.81], [2.207, 2.31, 23.982], [4.906, 4.909, 18.333], [1.092, 7.563, 24.258], [8.928, 9.316, 25.361], [7.579, 0.471, 20.329], [7.451, 5.817, 23.981], [6.165, 2.035, 20.239], [7.056, 9.984, 12.666], [7.782, 7.566, 25.795], [6.337, 4.067, 24.279], [10.177, 9.316, 23.773], [1.627, 7.919, 18.277], [6.168, 0.506, 22.136], [4.716, 8.853, 17.199], [5.168, 9.974, 18.477], [5.958, 0.684, 13.66], [6.007, 0.409, 15.318], [1.569, 3.11, 14.381], [0.315, 3.63, 15.395], [5.162, 4.487, 12.806], [5.068, 7.013, 12.23], [1.086, 9.227, 20.293], [4.195, 7.541, 15.594], [5.682, 2.794, 10.615], [8.602, 6.449, 17.926], [6.887, 6.585, 17.937], [9.249, 9.897, 19.612], [5.007, 4.087, 20.177], [9.496, 2.616, 15.073], [7.088, 3.849, 20.338], [1.036, 3.224, 17.034], [4.322, 6.28, 16.824], [2.737, 0.903, 15.744], [9.327, 7.976, 17.503], [8.841, 0.546, 21.908], [0.655, 2.896, 20.058], [2.618, 4.483, 18.994], [5.687, 7.878, 14.91], [1.082, 5.796, 20.387], [1.962, 4.064, 20.519], [6.518, 3.616, 11.787], [8.288, 3.053, 11.597], [3.145, 4.583, 21.726], [3.617, 9.33, 19.907], [6.514, 2.409, 13.268], [4.375, 0.452, 13.117], [2.989, 2.385, 20.61]]}, "structure_after_r2SCAN": {"cell_angstrom": [10.5, 10.5, 31.0], "elements": "O Si Si Si O O O Si O O O O O O O Si O O Si Si O O Si O O Si O O Si O Si O Si O Si O O O Si O O O O O Si Si O O O Si O O O O Si O O Si O O O O O Si O Si O Si Si Si O O O O Hf O O O Hf Hf O Hf O Hf Hf O O Hf O O O O Hf O O O O Hf Hf O O O Hf O O Hf O O O O Hf O Hf Hf O O Hf Hf Hf O O O O O O O O O Hf O O Hf Hf Hf Hf O O O O Hf O O O O Mo Mo O O Mo O O O Mo O Tc O O O O Mo O O O O O O O O O Tc Mo O O O O O O", "tags": "000101011001010100111011011100010111100000010000100101010111101011000101121212111112222212121112122222221121222112121211212212111121221211222111111111111111111111111111111111111", "positions_angstrom": [[7.743, 0.365, 5.533], [9.655, 6.299, 8.152], [7.18, 1.645, 6.408], [8.106, 6.355, 10.957], [1.966, 5.513, 5.735], [0.731, 9.659, 10.971], [10.245, 7.582, 7.366], [1.673, 8.774, 10.041], [2.406, 3.463, 9.595], [6.762, 8.245, 5.338], [7.498, 1.3, 7.986], [10.095, 1.335, 12.22], [8.402, 5.485, 7.501], [5.266, 9.1, 10.743], [0.429, 5.288, 8.073], [0.944, 0.436, 12.057], [3.124, 0.401, 6.759], [3.268, 7.054, 7.497], [1.796, 9.958, 15.022], [1.826, 6.664, 11.316], [4.626, 6.7, 9.617], [9.973, 4.476, 5.781], [4.07, 5.682, 12.748], [3.406, 6.09, 14.117], [5.882, 6.712, 7.326], [10.201, 5.514, 12.965], [6.962, 5.201, 10.81], [7.43, 10.224, 10.055], [1.796, 0.036, 7.629], [5.55, 1.588, 6.208], [4.544, 6.226, 8.084], [2.808, 8.652, 14.913], [3.195, 3.532, 8.176], [9.121, 6.468, 9.682], [9.776, 2.787, 11.553], [10.35, 5.274, 14.523], [-0.048, 4.114, 12.183], [1.057, 1.199, 8.524], [6.973, 10.341, 8.535], [4.412, 6.795, 5.199], [4.245, 4.676, 7.701], [9.366, 8.758, 5.347], [4.045, 2.17, 8.284], [2.913, 5.528, 11.542], [7.913, 9.271, 5.927], [8.308, 4.665, 6.104], [7.144, 5.593, 5.3], [2.264, 9.379, 8.675], [1.914, 1.377, 11.11], [2.872, 6.86, 5.919], [5.365, 10.351, 8.177], [2.89, 8.134, 11.126], [7.734, 9.245, 7.576], [1.163, 7.211, 9.919], [6.051, 6.814, 5.714], [10.386, 2.766, 10.057], [7.751, 3.126, 6.078], [6.829, 9.266, 11.207], [1.387, 10.295, 13.439], [6.805, 3.836, 18.339], [0.56, 9.624, 15.986], [1.903, 3.441, 7.164], [8.795, 6.068, 12.391], [0.908, 4.65, 6.641], [0.766, 6.669, 12.478], [4.525, 7.704, 10.873], [0.64, 10.018, 6.658], [0.274, 8.526, 6.167], [4.538, 0.976, 7.326], [1.372, 2.202, 9.801], [1.712, 7.989, 5.529], [7.458, 7.816, 11.072], [6.014, 9.188, 19.842], [2.128, 5.56, 23.739], [9.775, 2.134, 21.413], [10.101, 2.064, 23.532], [0.631, 3.775, 21.922], [2.129, 9.06, 23.742], [4.711, 1.968, 21.448], [4.9, 5.672, 21.328], [5.977, 7.323, 21.946], [9.816, 5.775, 21.437], [0.792, 0.476, 21.744], [3.594, 9.059, 25.139], [6.259, 0.316, 24.037], [7.374, 2.067, 23.74], [4.846, 5.565, 23.555], [6.259, 7.314, 24.038], [4.027, 0.709, 18.285], [4.889, 0.313, 25.512], [9.11, 5.79, 19.243], [7.704, 3.816, 25.556], [9.915, 9.025, 21.385], [8.987, 4.954, 16.636], [8.64, 3.956, 21.317], [7.371, 9.065, 23.742], [3.993, 3.175, 17.104], [3.594, 2.058, 25.139], [8.851, 2.064, 25.12], [10.143, 7.314, 25.487], [7.703, 0.317, 25.555], [10.1, 5.563, 23.532], [3.593, 5.559, 25.137], [4.846, 9.064, 23.556], [0.756, 7.3, 21.882], [2.182, 0.18, 20.271], [2.446, 7.308, 25.555], [6.59, -0.04, 17.891], [2.446, 3.809, 25.555], [4.89, 7.31, 25.512], [1.014, 0.309, 24.02], [1.44, 0.409, 18.315], [0.282, 9.164, 17.973], [1.014, 3.809, 24.017], [8.427, 2.084, 19.831], [2.446, 0.309, 25.56], [2.534, 1.818, 17.196], [8.851, 5.563, 25.12], [2.26, 7.242, 19.918], [5.999, 3.617, 21.966], [10.144, 3.811, 25.488], [8.78, 7.423, 21.36], [10.142, 0.314, 25.488], [4.89, 3.813, 25.513], [4.035, 6.169, 19.41], [4.847, 2.066, 23.556], [3.613, 0.176, 21.684], [6.749, 5.391, 20.361], [4.765, 8.923, 21.488], [3.49, 7.291, 21.582], [2.129, 2.058, 23.741], [4.78, 4.645, 18.137], [1.014, 7.31, 24.017], [8.85, 9.063, 25.12], [7.5, 0.234, 20.107], [7.373, 5.564, 23.74], [6.088, 1.794, 19.996], [6.992, 9.923, 12.657], [7.704, 7.314, 25.554], [6.259, 3.815, 24.038], [10.099, 9.064, 23.532], [1.53, 7.672, 18.05], [6.092, 0.257, 21.892], [4.525, 8.647, 16.99], [5.047, 9.763, 18.284], [5.872, 0.633, 13.613], [5.855, 0.372, 15.268], [1.287, 2.892, 14.164], [0.116, 3.468, 15.25], [5.047, 4.421, 12.625], [4.95, 6.949, 12.197], [1.002, 8.978, 20.077], [4.076, 7.385, 15.508], [5.608, 2.752, 10.464], [8.508, 6.194, 17.689], [6.801, 6.368, 17.656], [9.154, 9.621, 19.382], [4.906, 3.825, 19.955], [9.234, 2.548, 14.904], [7.008, 3.602, 20.111], [0.879, 2.981, 16.833], [4.164, 6.041, 16.641], [2.63, 0.726, 15.596], [9.242, 7.703, 17.233], [8.758, 0.281, 21.679], [0.581, 2.589, 19.828], [2.514, 4.19, 18.772], [5.57, 7.617, 14.782], [1.01, 5.518, 20.154], [1.858, 3.785, 20.319], [6.422, 3.554, 11.673], [8.186, 2.978, 11.45], [3.094, 4.272, 21.509], [3.536, 9.077, 19.668], [6.406, 2.357, 13.15], [4.311, 0.374, 13.033], [2.914, 2.122, 20.362]]}, "run_times": ["melt and quench of 2 cells with the learned potential PET-MAD, 64 runs (177 atoms): 2,484 to 8,202 s each on 4 vCPUs (AMD EPYC, Intel Xeon).", "r²SCAN relaxation, 128 runs (177 atoms): 149 to 1,150 s each on 16 vCPUs (AMD EPYC, Intel Xeon).", "HSE06 single point, 4 runs (177 atoms): 838 to 1,922 s each on 16 vCPUs (AMD EPYC, Intel Xeon)."]}